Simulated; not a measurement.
{"formula": "ZrVBr6", "space_group": "P-31m", "property": "refractive index and optical absorption", "method": {"name": "r²SCAN+U+rVV10 by independent particles, moved to HSE06's gap, without excitons, local fields, phonons or spin–orbit coupling", "program": "dft", "known_error": "We have no test on magnets, and in our tests on 54 other crystals with direct gaps over 1.2 eV, it missed the refractive index measured below the gap by 3% on average."}, "notes": ["In a magnet one shift for all transitions is crude, and those within an ion's own shell, which colour many such crystals, are missing. Local fields would lower the index and the absorption most for light polarised perpendicular to its chains.", "HSE06 can hold up moments and open a false gap in a compound that is really a metal, as many with one d electron or a mixed valence are.", "The onsets share the error of HSE06's gap. In our tests on 44 magnetic insulators of 3d metals, HSE06 missed the measured gap, mostly an edge of absorption, by 0.7 eV on average, and was usually too wide.", "The remaining notes are on the crystal's structure and ground state.", "In our tests on five chlorides and bromides, the gap in r²SCAN with a U was up to 1.5 eV too narrow.", "r²SCAN+U+rVV10 can choose the wrong magnetic order, or give one to a crystal that really has none."], "values": {"refractive_index_at_long_wavelengths": 2.09, "electronic_permittivity": 4.36, "refractive_index_at_589_nm": 2.26, "refractive_index_at_589_nm_by_polarisation": {"across c": 2.08, "along c": 2.58}, "birefringence_at_long_wavelengths": 0.263, "birefringence_at_589_nm": 0.506, "abbe_number": null, "onset_of_direct_absorption_at_1_per_μm_eV": 2.5, "onset_above_band_gap_eV": 0.05, "onset_of_direct_absorption_at_10_per_μm_eV": 2.65, "direct_absorption_at_589_nm_per_μm": 0, "efficiency_of_an_ideal_solar_cell_0.5_μm_thick_by_direct_absorption_percent": 11.4}, "structure": {"cell": {"a": 6.601, "c": 6.391}, "sites": [["Zr", "1a", 0, 0, 0], ["V", "1b", 0, 0, 0.5], ["Br", "6k", 0.317, 0, 0.251]], "relaxed_in": "r²SCAN+U+rVV10 (U = 1 eV on V)", "starting_structure": "a calculated one from the Open Quantum Materials Database"}, "ground_state": {"method": "r²SCAN+U+rVV10", "program": "dft", "energy_above_hull_meV_per_atom": 17, "magnetic_order": "antiferromagnetic"}, "notes_on_the_results": {"notes": ["Every transition is moved up by 0.72 eV, which makes the least direct gap 2.48 eV, as in HSE06. The band gap in HSE06 is 2.44 eV, and without phonons nothing is absorbed between the two.", "The transition across r²SCAN+U+rVV10's least direct gap is weak: its Kane energy 2|p|²/m is 0.02 eV, as a mean over polarisations (0.03 across c and 0.00 along c). The first transition at that point whose mean Kane energy is 1 eV or more lies 1.89 eV higher.", "The polarisations' onsets lie close together: their spread, from where one reaches 1 per μm to where all do, is 0.01 eV.", "Up to 9 eV, the mean ε₂, smoothed by 0.1 eV, has 5 peaks, of which the lowest in energy and the most prominent are 3.2 at 2.7 eV, 4.2 at 4.5 eV, 4.1 at 5.6 eV and 5.2 at 6.9 eV.", "The mean index rises by 0.4651 from 656 to 486 nm, for an Abbe number of 2.7, which doesn't count, since the crystal absorbs at or near those wavelengths.", "Sunlight (AM1.5G) offers 6.9 mA/cm² above the band gap of 2.44 eV, of which a film 500 nm thick on a mirror, with no reflection at its front, absorbs 5.8. With only the radiative loss of a perfect absorber with that gap, a film's efficiency would be 11.4%."]}, "run_times": {"this_property": ["HSE06 single point with band energies (16 atoms, 32 k-points, bands at 5 k-points, spin-polarised): 2.2 min on 16 vCPUs (Intel Xeon).", "r²SCAN+U+rVV10 single point with independent-particle optics (16 atoms, 96 k-points, 172 bands, k·p interpolation between the k-points, spin-polarised): 84 s on 16 vCPUs (Intel Xeon).", "r²SCAN+U+rVV10 single point with independent-particle optics (16 atoms, 96 k-points, 1 k-point for the optics, 51 empty bands, spin-polarised): 32 s on 16 vCPUs (Intel Xeon).", "Together these used 67 vCPU-minutes."]}}